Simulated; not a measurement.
{"formula": "Ta9NbO25", "space_group": "I-4", "property": "electronic permittivity and Born charges", "method": {"name": "HSE06 perturbation theory, with the ions held, on the structure from r²SCAN", "program": "dft", "known_error": "In our tests of HSE06 on 19 crystals without moments, the electronic permittivity was typically 2% from the measured one, and at worst 35% too low."}, "notes": ["The indices and the reflectance, at normal incidence, hold well below the gap and above the vibrations, and the polarisability is by Clausius and Mossotti's relation. A single permittivity is a mean over directions, and the single index and the reflectance follow from the mean electronic permittivity. The principal indices are listed lowest first, and the birefringence is their spread.", "Tensors have x along a and y in the plane of a and b, and a Born tensor is that of the atom at its site's listed position, with a row for each direction of the field. An element's sites are numbered in the structure's order.", "The structure's stability wasn't tested in HSE06.", "The values leave out spin–orbit coupling.", "The remaining notes are on the crystal's structure and ground state.", "In a wide-gap oxide of Ti, V, Nb, Ta, Mo or W, the gap in r²SCAN is typically 0 to 15% below the measured edge of absorption, by our tests."], "values": {"electronic_permittivity": 4.33, "refractive_index": 2.08, "principal_refractive_indices": [2.034, 2.103, 2.103], "birefringence": 0.069, "reflectance_below_the_gap": 0.123, "electronic_polarisability_Å3_per_formula_unit": 60.1, "electronic_permittivity_tensor": [[4.42, 0, 0], [0, 4.42, 0], [0, 0, 4.14]], "born_charges_e": [{"site": "Ta1", "mean": 8.74, "tensor": [[8.24, 0.41, 0], [-0.41, 8.24, 0], [0, 0, 9.74]]}, {"site": "Ta2", "mean": 7.23, "tensor": [[8.17, -0.41, 0.03], [-0.68, 6.88, 0.01], [-0.19, -0.05, 6.65]]}, {"site": "Ta3", "mean": 7.14, "tensor": [[7.19, 1.05, -0.09], [0.79, 7.73, 0.13], [-0.09, -0.43, 6.51]]}, {"site": "Nb", "mean": 5.31, "tensor": [[5.76, -1.17, 0], [1.17, 5.76, 0], [0, 0, 4.42]]}, {"site": "O1", "mean": -3.43, "tensor": [[-1.39, -0.06, 0], [0.06, -1.39, 0], [0, 0, -7.49]]}, {"site": "O2", "mean": -2.76, "tensor": [[-5.3, 1.75, 0.09], [1.79, -1.99, -0.03], [-0.17, 0.09, -1.0]]}, {"site": "O3", "mean": -2.81, "tensor": [[-2.22, -2.09, -0.02], [-1.77, -5.19, -0.03], [0.04, 0.04, -1.02]]}, {"site": "O4", "mean": -2.6, "tensor": [[-3.89, 2.02, -1.0], [1.67, -2.26, 0.74], [-0.66, 0.6, -1.66]]}, {"site": "O5", "mean": -2.92, "tensor": [[-1.55, -0.31, 0], [-0.39, -2.2, -0.02], [0.01, 0.05, -5.02]]}, {"site": "O6", "mean": -2.92, "tensor": [[-2.26, 0.36, 0.04], [0.35, -1.6, -0.06], [0.07, -0.01, -4.9]]}, {"site": "O7", "mean": -3.01, "tensor": [[-2.15, -2.27, -0.02], [-2.07, -5.66, -0.04], [0.03, 0.11, -1.23]]}]}, "structure": {"cell": {"a": 15.835, "c": 3.821}, "sites": [["Ta", "2a", 0, 0, 0], ["Ta", "8g", 0.1008, 0.22, 0.0051], ["Ta", "8g", 0.1207, 0.6795, 0.9912], ["Nb", "2c", 0, 0.5, 0.25], ["O", "2b", 0, 0, 0.5], ["O", "8g", 0.0129, 0.7217, 0.9999], ["O", "8g", 0.0507, 0.1157, 0.0031], ["O", "8g", 0.0598, 0.4221, 0.5085], ["O", "8g", 0.1124, 0.2517, 0.5048], ["O", "8g", 0.1497, 0.6606, 0.4936], ["O", "8g", 0.177, 0.7859, 0.9957]], "relaxed_in": "r²SCAN", "starting_structure": "a guess, made by putting other elements into another crystal's structure, and relaxing or resizing it with learned potentials"}, "ground_state": {"method": "r²SCAN", "program": "dft", "energy_above_hull_meV_per_atom": 0, "magnetic_order": "none"}, "run_times": {"this_property": ["HSE06 single point (35 atoms, 5 k-points): 23 s on 16 vCPUs (AMD EPYC).", "HSE06 DFPT permittivity and Born charges with their ground state (35 atoms, 5 k-points, further k-points of its own for the field's response): 2.2 min on 16 vCPUs (AMD EPYC).", "Together these used 42 vCPU-minutes."]}}